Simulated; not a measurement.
{"formula": "CaNi2Si2", "space_group": "I4/mmm", "property": "a calculation that gave no result", "of": {"calculation": "a core-hole calculation", "settings": {"element": "Ca", "functional": "hse06"}}, "method": {"name": "a core-hole calculation in HSE06, for the crystal as relaxed in r²SCAN", "program": "dft"}, "structure": {"cell": {"a": 3.96, "c": 9.65}, "sites": [["Ca", "2a", 0, 0, 0], ["Ni", "4d", 0, 0.5, 0.25], ["Si", "4e", 0, 0, 0.369]], "relaxed_in": "r²SCAN", "starting_structure": "a calculated one from the Materials Project"}, "ground_state": {"method": "r²SCAN", "program": "dft", "energy_above_hull_meV_per_atom": 0, "magnetic_order": "none"}, "notes_on_the_results": {"notes": ["The DFT code gave no binding energy, since with the hole the supercell's moments or occupations changed by more than it allows for a hole."]}, "run_times": {"this_calculation": ["HSE06 single point (5 atoms, 288 k-points): 24 s on 16 vCPUs (AMD EPYC).", "HSE06 ΔSCF core-level binding energy from a ground state and a spin-polarised core-hole run, with its final state rejected (40 atoms, 36 k-points): 27 min on 32 vCPUs (AMD EPYC).", "Together these used 15 vCPU-hours."]}}